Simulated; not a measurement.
{"what": "The least recoil energy that knocks F off a surface, as in sputtering and in the ion step of plasma atomic layer etching", "surface": "AlN(10-10), with one F on each top Al and one H on each top N", "kick": "It's given to the F atom, along the outward normal.", "series": "Other records change the material, its ending, the modifier, its coverage, the kicked atoms or the angle.", "method": "Born–Oppenheimer molecular dynamics in plane-wave PAW DFT, with r²SCAN in VASP, a cutoff of 400 eV and no dipole correction. It has Γ alone, Gaussian smearing of 0.08 eV, whose free energy it follows, and the PAW files Al, F, H and N.", "search": "The kicked atoms are given one common velocity, and the rest start still, at 0 K. Velocity Verlet moves them on VASP's forces, with no thermostat and a time step that keeps each move under about 0.1 Å. As bonds stretch, the electrons are solved again from spin-polarised starts, and a lower state is taken. A trial near the threshold then goes back to about where that state became the lower. The energy that it still gains is added to the outward motion of the kicked atoms and their ligands. A trial ends once the leading atom has turned back, or has come clear, with whatever it carries, by 2.5 Å more than the covalent radii's sum and at least 4 Å, or by 0.8 Å less once it's over the whole slab and pulled by under 0.2 eV/Å. One that does neither in 1.6 ps or 700 steps, or that nears the slab's next image, counts as not leaving. One that is clear counts as leaving if it has energy to spare. That is its kinetic energy along the normal, less the binding that remains and the numerical drift of the total energy, of which a hot molecule, or one with atoms that weren't kicked, is charged only its rise's share. The binding comes from the slab and the fragment calculated apart, each neutral and as it stands. Kicks are tried until one that takes it off and one that doesn't lie within 6%. That assumes that a stronger kick never does less, which can fail where the atom runs into others or can take them with it. Where that seemed likely, a weaker kick was tried too.", "limits": "This is one site and one direction, and counts only the first flight. What leaves is taken to be neutral, and the electrons stay in their lowest state that was found. Their total spin is free to change, which a real flight may be too quick for, and would then cost more. There are no vibrations, which would spread the threshold, and no spin–orbit coupling, which would lower it for a heavy open-shell atom. It isn't the ion energy at which sputtering begins, since an ion passes on only part of its energy, and that has to be turned outwards.", "check_against_measurements": "Three thresholds in r²SCAN were checked against electron-beam damage. A threshold's largest part is the energy to free an atom, which was checked by 24 elements' cohesive energies, without zero-point or spin–orbit terms. In r²SCAN those are a mean of 0.36 eV (6%) off, and the differences between elements 0.51 eV (25%), of which 94% have the right sign. The three thresholds meet the marks that were set beforehand, and those differences miss theirs, of 20%. Neither check has a surface of this sort, so it's unchecked.", "slab": "Al₄₈F₁₂H₁₂N₄₈, over 93 Å². The slab was cut from the bulk crystal, with 4 bilayers and the same ending on its back. That and the lowest 2 bilayers are held. The best arrangements from annealing with the learned potential PET-MAD-S were at most 0.01 eV lower in DFT. Its lattice is r²SCAN+rVV10's, from our DFT code. Its free atoms were relaxed in r²SCAN in VASP, to a largest force of 0.04 eV/Å.", "threshold_in_r²SCAN": {"eV": 7.84, "between_eV": [7.573, 7.99], "found": "where the spare energy vanishes, by interpolation", "the_F_leaves_just_above_it_as": "F", "ratio_to_the_frozen_removal_energy": 1.09}, "the_kicked_atoms": {"about": "In r²SCAN, before the kick. Bonds are judged by distance, up to 1.25 times the covalent radii's sum, but none is counted between a compound's cations, and only one for an H on a non-metal. Bader's charges scatter by about 0.1 e between like atoms.", "kicked_mass_Da": 19.0, "depth_of_the_F_under_the_highest_atom_Å": 0.0, "bonds_to_the_rest_Å": {"F–Al": [1.67]}, "Bader_charges_e": {"the_kicked_F": -0.85, "mean_of_the_atoms_that_hold_it": {"Al": 2.43}}, "the_slab's_gap_on_these_k_points_eV": 5.3}, "frozen_removal_energy": {"about": "The energy to take the kicked atoms far away with every atom frozen, theirs and the slab's, as single points on the r²SCAN structure. The slab and the free atoms are each neutral, and each the lowest that a few starting spins led to. The other methods start from r²SCAN's electronic states, and only rVV10 has long-range dispersion. Nothing relaxes, so it's more than a desorption energy.", "eV": {"r²SCAN": 7.17, "r²SCAN+rVV10": 7.21, "PBEsol": 7.36, "RPBE": 6.79, "HSE06": 6.95}, "the_methods": "agree that it costs energy", "spread_eV": 0.56, "spread_%_of_r²SCAN's": 7.9, "moments_in_r²SCAN_μB": {"free F": 1, "the slab that is left": 1.0}}, "trials_in_r²SCAN": [{"kick_eV": 7.573, "outcome": "F comes clear, but would fall back", "after_fs": 69, "steps_calculated": 57, "highest_rise_Å": 3.04, "kinetic_energy_along_the_normal_eV": 0.48, "binding_that_remains_eV": 0.75, "spare_eV": -0.35, "gained_by_changes_of_spin_state_eV": 0.03, "drift_of_the_total_energy_%_of_the_kick": 1.1}, {"kick_eV": 7.99, "outcome": "F leaves", "after_fs": 61, "steps_calculated": 44, "highest_rise_Å": 3.08, "kinetic_energy_along_the_normal_eV": 0.91, "binding_that_remains_eV": 0.66, "spare_eV": 0.2, "gained_by_changes_of_spin_state_eV": 0.01, "drift_of_the_total_energy_%_of_the_kick": 0.7}, {"kick_eV": 10.34, "outcome": "F leaves", "after_fs": 41, "steps_calculated": 34, "highest_rise_Å": 3.03, "kinetic_energy_along_the_normal_eV": 3.5, "binding_that_remains_eV": 0.64, "spare_eV": 2.79, "gained_by_changes_of_spin_state_eV": 0.01, "drift_of_the_total_energy_%_of_the_kick": 0.7}], "the_slowest_flight_that_left": {"about": "In r²SCAN, after the kick of 7.99 eV. The rise, the kinetic energy and the pull are along the normal, for the centre of mass of the kicked atoms with any ligands that hung on them, less any that have broken away. Their moment is that within the PAW spheres, which hold only part of it.", "columns": ["fs", "rise_Å", "kinetic_energy_eV", "the_cell's_potential_energy_eV", "pull_back_eV_per_Å", "moment_μB"], "rows": [[6.2, 0.54, 6.39, 1.57, 4.05, 0.0], [13.44, 1.07, 4.35, 3.45, 3.5, 0.0], [20.64, 1.5, 3.0, 4.71, 2.68, 0.0], [31.14, 2.02, 1.88, 5.88, 1.62, 0.36], [44.64, 2.54, 1.24, 6.59, 0.84, 0.52], [59.64, 3.04, 0.93, 6.86, 0.43, 0.57]], "hardest_pull_eV_per_Å": 4.12, "at_a_rise_of_Å": 0.62, "as_F_comes_clear": {"angle_from_the_normal_deg": 12, "kinetic_energy_of_its_sideways_motion_eV": 0.04, "kinetic_energy_of_the_slab_eV": 0.22, "largest_move_of_an_atom_of_the_slab_Å": 0.32}}, "least_energy_of_a_particle_that_could_give_the_kick": {"about": "By the kinematics of one elastic head-on collision, from the r²SCAN threshold. They hold only for one direct hit from behind the atom, as by an electron that has crossed a thin foil, and aren't thresholds for a plasma's ions.", "an_ion_eV": {"He": 13.6, "Ne": 7.85, "Ar": 8.97, "Kr": 13.0, "Xe": 17.8}, "an_electron_keV": 63.9}, "tests_of_the_method": {"The frozen removal energy in r²SCAN on a shifted 2×2 mesh": {"eV": 7.19, "difference_eV": 0.02, "difference_%": 0.3}, "The frozen removal energy in r²SCAN with harder or semicore PAW files at 600 eV": {"eV": 7.16, "difference_eV": -0.01, "difference_%": -0.1}}, "structure": {"about": "In Å, with atoms counted from 0.", "cell": [[10.556, 0.0, 0.0], [-4.685, 8.773, 0.0], [0.0, 0.0, 26.1]], "symbols": ["Al", "Al", "Al", "Al", "Al", "Al", "N", "N", "N", "N", "N", "N", "Al", "Al", "Al", "Al", "Al", "Al", "N", "N", "N", "N", "N", "N", "Al", "Al", "Al", "Al", "Al", "Al", "N", "N", "N", "N", "N", "N", "Al", "Al", "Al", "Al", "Al", "Al", "N", "N", "N", "N", "N", "N", "Al", "Al", "Al", "Al", "Al", "Al", "N", "N", "N", "N", "N", "N", "Al", "Al", "Al", "Al", "Al", "Al", "N", "N", "N", "N", "N", "N", "Al", "Al", "Al", "Al", "Al", "Al", "N", "N", "N", "N", "N", "N", "Al", "Al", "Al", "Al", "Al", "Al", "N", "N", "N", "N", "N", "N", "F", "F", "F", "F", "F", "F", "H", "H", "H", "H", "H", "H", "F", "F", "F", "F", "F", "F", "H", "H", "H", "H", "H", "H"], "positions": [[4.118, 2.172, 3.552], [1.775, 6.559, 3.552], [6.856, 3.635, 3.552], [4.513, 8.021, 3.552], [-0.962, 5.097, 3.552], [1.38, 0.71, 3.552], [3.226, 3.841, 3.597], [0.884, 8.228, 3.597], [5.964, 5.304, 3.597], [8.307, 0.917, 3.597], [-1.854, 6.766, 3.597], [0.489, 2.379, 3.597], [4.294, 5.137, 4.45], [6.636, 0.751, 4.45], [-3.524, 6.599, 4.45], [-1.182, 2.213, 4.45], [-0.787, 8.061, 4.45], [1.556, 3.675, 4.45], [3.41, 6.792, 4.467], [5.753, 2.406, 4.467], [-4.408, 8.254, 4.467], [-2.066, 3.868, 4.467], [3.015, 0.944, 4.467], [0.672, 5.33, 4.467], [5.476, 2.924, 6.25], [3.133, 7.311, 6.25], [-2.342, 4.386, 6.25], [0.0, 0.0, 6.25], [0.395, 5.848, 6.25], [2.738, 1.462, 6.25], [4.581, 4.6, 6.236], [6.924, 0.213, 6.236], [-3.237, 6.062, 6.236], [-0.894, 1.675, 6.236], [-0.5, 7.524, 6.236], [1.843, 3.137, 6.236], [5.673, 5.849, 7.14], [8.015, 1.463, 7.14], [-2.146, 7.312, 7.14], [0.197, 2.925, 7.14], [5.278, 0.001, 7.14], [2.935, 4.387, 7.14], [4.778, 7.524, 7.15], [7.121, 3.137, 7.151], [1.646, 0.213, 7.15], [-0.697, 4.6, 7.15], [4.383, 1.675, 7.15], [2.041, 6.062, 7.15], [6.844, 3.656, 8.94], [4.501, 8.042, 8.94], [-0.974, 5.118, 8.94], [1.369, 0.732, 8.94], [1.764, 6.58, 8.94], [4.107, 2.194, 8.94], [5.95, 5.33, 8.929], [8.293, 0.944, 8.929], [-1.868, 6.792, 8.929], [0.475, 2.406, 8.929], [0.87, 8.254, 8.929], [3.213, 3.868, 8.929], [-3.514, 6.579, 9.829], [-1.171, 2.193, 9.829], [-0.776, 8.041, 9.829], [1.567, 3.655, 9.829], [6.647, 0.731, 9.829], [4.305, 5.118, 9.829], [-4.408, 8.254, 9.843], [-2.065, 3.868, 9.844], [3.015, 0.944, 9.843], [0.672, 5.33, 9.844], [5.753, 2.406, 9.843], [3.41, 6.792, 9.844], [-2.352, 4.405, 11.63], [-0.011, 0.018, 11.629], [0.386, 5.867, 11.629], [2.728, 1.481, 11.629], [3.123, 7.329, 11.63], [5.466, 2.943, 11.628], [-3.236, 6.06, 11.612], [-0.894, 1.674, 11.612], [-0.498, 7.522, 11.612], [1.844, 3.136, 11.612], [6.924, 0.212, 11.612], [4.582, 4.598, 11.612], [-2.134, 7.29, 12.523], [0.209, 2.903, 12.524], [0.604, 8.753, 12.524], [2.947, 4.366, 12.525], [8.027, 1.442, 12.524], [5.684, 5.828, 12.524], [1.661, 0.184, 12.479], [-0.681, 4.571, 12.481], [4.399, 1.647, 12.48], [2.056, 6.033, 12.482], [7.136, 3.109, 12.481], [4.794, 7.495, 12.481], [-1.851, 6.76, 14.078], [0.493, 2.373, 14.078], [0.886, 8.224, 14.079], [3.23, 3.835, 14.079], [8.311, 0.912, 14.079], [5.967, 5.299, 14.079], [1.489, 0.505, 13.443], [-0.85, 4.892, 13.445], [4.229, 1.97, 13.443], [1.884, 6.354, 13.445], [6.963, 3.43, 13.444], [4.622, 7.816, 13.444], [4.399, 1.645, 2.0], [2.057, 6.031, 2.0], [7.137, 3.107, 2.0], [4.794, 7.494, 2.0], [-0.681, 4.57, 2.0], [1.662, 0.183, 2.0], [3.056, 4.161, 2.636], [0.713, 8.548, 2.637], [5.794, 5.623, 2.637], [8.136, 1.237, 2.637], [-2.025, 7.085, 2.637], [0.318, 2.699, 2.636]], "held_atoms": [0, 1, 2, 3, 4, 5, 6, 7, 8, 9, 10, 11, 12, 13, 14, 15, 16, 17, 18, 19, 20, 21, 22, 23, 24, 25, 26, 27, 28, 29, 30, 31, 32, 33, 34, 35, 36, 37, 38, 39, 40, 41, 42, 43, 44, 45, 46, 47, 108, 109, 110, 111, 112, 113, 114, 115, 116, 117, 118, 119], "kicked_atoms": [96], "direction_of_the_kick": [0, 0, 1], "moves_of_over_0.2_Å_by_the_end_of_the_trial_at_7.99_eV": {"Al 84": [-0.01, 0.01, 0.32], "N 90": [-0.01, 0.02, 0.2], "F 96": [-0.16, 0.29, 3.08], "H 102": [-0.08, 0.16, 0.13]}}, "run_times": ["r²SCAN relaxation in VASP (120 atoms): 447 s on 32 vCPUs (AMD EPYC).", "single point in VASP (r²SCAN), 9 runs (119 to 120 atoms): 47 to 273 s each on 32 vCPUs (AMD EPYC, Intel Xeon).", "single points of a free atom or molecule in VASP, in several spin states (r²SCAN), 2 runs (1 atoms): 45 to 84 s each on 16 vCPUs (AMD EPYC).", "a leg of a r²SCAN trajectory in VASP, 3 runs (120 atoms): 1,942 to 2,902 s each on 32 vCPUs (AMD EPYC, Intel Xeon).", "single points in VASP (r²SCAN, r²SCAN+rVV10, PBEsol, RPBE), 2 runs (119 to 120 atoms): 142 to 172 s each on 32 vCPUs (AMD EPYC).", "single points of a free atom or molecule in VASP, in several spin states (r²SCAN, r²SCAN+rVV10, PBEsol, RPBE) (1 atoms): 59 s on 16 vCPUs (AMD EPYC).", "r²SCAN single point in VASP, with Bader's charges by critic2 (120 atoms): 188 s on 32 vCPUs (Intel Xeon).", "single points in VASP (r²SCAN, HSE06), 2 runs (119 to 120 atoms): 394 to 805 s each on 32 vCPUs (AMD EPYC).", "single points of a free atom or molecule in VASP, in several spin states (r²SCAN, HSE06) (1 atoms): 47 s on 16 vCPUs (AMD EPYC)."]}